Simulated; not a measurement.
{"formula": "C13H8I2O", "space_group": "Ccc2", "property": "Bader charges", "method": {"name": "r²SCAN+rVV10, with Bader's analysis of the density", "program": "our DFT code", "known_error": "In our tests on over 100 crystals, our DFT code's and VASP's mean charges of an element differed by 0.01 e in the median, and by about 0.3 e at most, in perchlorates, where our DFT code's match a calculation with all the electrons."}, "notes": ["Sites are numbered by element in the order of the structure's list, and are given only where an element's atoms differ by 0.05 e or more.", "A Bader charge is not an oxidation state: in a salt it's usually smaller, and in an alloy it also counts how the atoms share the space.", "Our own script averages the atoms' charges, and gives any maximum of the density on a bond between two like atoms of a non-metal or metalloid to those atoms.", "The values leave out spin–orbit coupling.", "The remaining notes are on the crystal's structure and ground state.", "In a crystal of molecules, the gap in r²SCAN+rVV10 was typically 35 to 45% narrower than by G₀W₀ in our tests.", "With spin–orbit coupling a gap in r²SCAN+rVV10 is usually too narrow, so it needn't be nearer the real one than the gap without."], "structure": {"cell": {"a": 7.099, "b": 27.992, "c": 5.971}, "sites": [["C", "4c", 0.25, 0.25, 0], ["C", "8d", 0.1667, 0.1538, 0.4367], ["C", "8d", 0.1759, 0.1984, 0.3363], ["C", "8d", 0.18, 0.3366, 0.0097], ["C", "8d", 0.188, 0.3814, 0.108], ["C", "8d", 0.2355, 0.1143, 0.3222], ["C", "8d", 0.2474, 0.2962, 0.1224], ["H", "8d", 0.106, 0.1501, 0.602], ["H", "8d", 0.1213, 0.3324, 0.8433], ["H", "8d", 0.12, 0.2288, 0.4259], ["H", "8d", 0.1356, 0.4125, 0.0196], ["O", "4c", 0.25, 0.25, 0.7943], ["I", "8d", 0.2252, 0.0475, 0.4815]], "relaxed_in": "r²SCAN+rVV10", "starting_structure": "a measured one from the Crystallography Open Database"}, "values": {"mean_charges_e": {"C": 0.02, "H": 0.09, "O": -1.18, "I": 0.12}, "charges_of_unlike_sites_e": {"C1": 1.0, "C2": 0.01, "C3": -0.03, "C4": -0.03, "C5": 0.0, "C6": -0.28, "C7": -0.04}, "mean_basin_volumes_Å3": {"C": 10.5, "H": 5.9, "O": 17.4, "I": 47.8}}, "ground_state": {"method": "r²SCAN+rVV10", "program": "our DFT code", "energy_above_hull_meV_per_atom": 224, "magnetic_order": "none"}, "notes_on_the_results": {"notes": ["The remaining notes are on the crystal's structure and ground state.", "Its volume ends 6% smaller than in the measured structure from which it began. The calculation leaves out thermal and zero-point expansion."]}, "run_times": {"this_property": ["Our DFT code, r²SCAN+rVV10 single point with Bader charges (48 atoms, 64 k-points): 41 s on 16 vCPUs (Intel Xeon)."]}}